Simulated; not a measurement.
{"formula": "YNi4As2", "space_group": "P4_2/mnm", "property": "phonon spectrum", "method": {"name": "harmonic phonons by finite displacements in r²SCAN", "program": "The DFT code for the forces and phonopy 4.13 for the interpolation, with our own scripts for the force constants and sums", "known_error": "In our tests on crystals that r²SCAN makes metals without moments, the entropy at 298 K was typically 2% from the measured one and at worst 13% too low (13 crystals), the highest optical frequency at Γ, without any longitudinal shift, typically 4% and at worst 14% (14), and the zone's boundary wasn't tested."}, "notes": ["The force constants are from frozen waves at 6 distinct wavevectors, on a superlattice that is at least 7 Å across.", "The electrons are smeared by 0.15 eV, which weakens any anomaly that comes from the Fermi surface.", "On a superlattice under 10 Å across the displacements may be off by 5% or more, since it has few of the long waves on which they rest.", "The sums over the modes are given whether or not the crystal survives to each temperature, and leave out anharmonicity, thermal expansion and the electrons' part.", "The k-points can move a metal's low modes far: in our tests a denser mesh raised one by half in one metal, and made a large imaginary one real in another.", "An instability that the Fermi surface causes between the calculated wavevectors could be missed, as could a weak one to a uniform strain.", "The Debye temperature is that of a Debye spectrum with the same mean frequency, and can lie far from the usual one, which rests on the sound waves.", "The dispersion's lines are in the reciprocal axes of the conventional cell, and run from Γ up to the wave that doubles the primitive cell. A point with * is interpolated, which is least sure for the lowest branches, and can make a real mode imaginary. On a superlattice under 10 Å across, a low mode with * can be off by half or more, as one was in our test of HfVGe."], "structure": {"cell": {"a": 7.217, "c": 3.729}, "sites": [["Y", "2a", 0, 0, 0], ["Ni", "8i", 0.1539, 0.5872, 0], ["As", "4f", 0.2812, 0.2812, 0]], "relaxed_in": "r²SCAN", "starting_structure": "a calculated one from the Materials Project"}, "values": {"has_imaginary_modes": false, "highest_frequency_cm-1": 282, "optical_frequencies_at_gamma_cm-1": [99, 112, 112, 115, 118, 123, 124, 124, 130, 130, 137, 139, 149, 152, 160, 167, 167, 172, 172, 175, 175, 192, 192, 192, 196, 202, 205, 215, 233, 242, 242, 244, 250, 250, 253, 259, 259, 261, 275], "frequencies_at_zone_boundary_cm-1": {"X": [68, 68, 69, 69, 108, 108, 112, 112, 122, 122, 123, 123, 140, 140, 146, 146, 152, 152, 155, 155, 163, 163, 169, 169, 191, 191, 203, 203, 212, 212, 229, 229, 237, 237, 244, 244, 256, 256, 257, 257, 268, 268], "M": [74, 74, 77, 77, 89, 89, 97, 97, 132, 132, 135, 135, 144, 144, 155, 155, 157, 157, 166, 166, 170, 170, 172, 172, 176, 176, 179, 179, 213, 213, 226, 226, 241, 241, 247, 247, 257, 257, 262, 262, 262, 262], "A": [94, 94, 112, 112, 117, 117, 117, 117, 128, 128, 136, 136, 136, 136, 145, 145, 152, 152, 158, 158, 169, 169, 172, 172, 190, 190, 201, 201, 207, 207, 224, 224, 237, 237, 250, 250, 259, 259, 267, 267, 281, 281], "R": [95, 95, 103, 103, 111, 111, 123, 123, 124, 124, 131, 131, 146, 146, 149, 149, 159, 159, 162, 162, 169, 169, 172, 172, 182, 182, 200, 200, 210, 210, 217, 217, 242, 242, 243, 243, 258, 258, 275, 275, 278, 278], "Z": [103, 103, 111, 111, 111, 111, 124, 124, 126, 126, 129, 129, 144, 144, 146, 146, 161, 161, 163, 163, 169, 169, 172, 172, 177, 177, 203, 203, 205, 205, 230, 230, 234, 234, 242, 242, 257, 257, 272, 272, 282, 282]}, "dispersion_cm-1": {"(ζ, 0, 0)": {"ζ = 0": [0, 0, 0, 99, 112, 112, 115, 118, 123, 124, 124, 130, 130, 137, 139, 149, 152, 160, 167, 167, 172, 172, 175, 175, 192, 192, 193, 196, 202, 205, 215, 233, 242, 242, 243, 250, 250, 253, 259, 259, 261, 275], "ζ = 1/4*": [36, 36, 59, 91, 96, 111, 112, 119, 119, 123, 124, 133, 139, 140, 143, 150, 151, 156, 159, 161, 164, 170, 172, 174, 181, 195, 199, 202, 203, 214, 223, 228, 238, 242, 243, 248, 252, 254, 258, 260, 262, 273], "ζ = 1/2": [68, 68, 69, 69, 108, 108, 112, 112, 122, 122, 123, 123, 140, 140, 146, 146, 152, 152, 155, 155, 163, 163, 169, 169, 191, 191, 203, 203, 212, 212, 229, 229, 237, 237, 244, 244, 256, 256, 257, 257, 268, 268]}, "(ζ, ζ, 0)": {"ζ = 0": [0, 0, 0, 99, 112, 112, 115, 118, 123, 124, 124, 130, 130, 137, 139, 149, 152, 160, 167, 167, 172, 172, 175, 175, 192, 192, 193, 196, 202, 205, 215, 233, 242, 242, 243, 250, 250, 253, 259, 259, 261, 275], "ζ = 1/4*": [42, 50, 86, 86, 99, 100, 103, 103, 124, 126, 130, 132, 141, 143, 147, 151, 153, 154, 157, 158, 168, 169, 173, 178, 179, 180, 195, 203, 208, 214, 227, 229, 235, 241, 243, 249, 253, 255, 259, 261, 261, 271], "ζ = 1/2": [74, 74, 77, 77, 89, 89, 97, 97, 132, 132, 135, 135, 144, 144, 155, 155, 157, 157, 166, 166, 170, 170, 172, 172, 176, 176, 179, 179, 213, 213, 226, 226, 241, 241, 247, 247, 257, 257, 262, 262, 262, 262]}, "(0, 0, ζ)": {"ζ = 0": [0, 0, 0, 99, 112, 112, 115, 118, 123, 124, 124, 130, 130, 137, 139, 149, 152, 160, 167, 167, 172, 172, 175, 175, 192, 192, 193, 196, 202, 205, 215, 233, 242, 242, 243, 250, 250, 253, 259, 259, 261, 275], "ζ = 1/4*": [69, 69, 103, 105, 105, 109, 116, 130, 132, 132, 132, 135, 135, 139, 143, 147, 151, 153, 154, 154, 165, 165, 175, 175, 187, 197, 198, 198, 202, 213, 223, 232, 235, 235, 239, 246, 246, 263, 269, 272, 272, 272], "ζ = 1/2": [103, 103, 111, 111, 111, 111, 124, 124, 126, 126, 129, 129, 144, 144, 146, 146, 161, 161, 163, 163, 169, 169, 172, 172, 177, 177, 203, 203, 205, 205, 230, 230, 234, 234, 242, 242, 257, 257, 272, 272, 282, 282]}}, "density_of_states": {"bin_width_cm-1": 20, "percent_of_modes": [0, 0, 1, 2, 6, 8, 13, 15, 13, 7, 7, 8, 10, 9, 0]}, "mean_frequency_cm-1": 176, "mean_frequency_by_element_cm-1": {"Y": 157, "Ni": 172, "As": 193}, "debye_temperature_of_the_mean_frequency_K": 337, "widest_gap_cm-1": 0, "zero_point_energy_meV_per_atom": 32.7, "vibrational_free_energy_meV_per_atom": {"50 K": 32, "100 K": 29, "200 K": 13, "298 K": -15, "600 K": -142, "1000 K": -371}, "vibrational_entropy_J_per_K_mol_atoms": {"50 K": 2.1, "100 K": 9.3, "200 K": 22.4, "298 K": 31.4, "600 K": 48.2, "1000 K": 60.8}, "isochoric_heat_capacity_J_per_K_mol_atoms": {"50 K": 5.7, "100 K": 15.1, "200 K": 21.7, "298 K": 23.4, "600 K": 24.5, "1000 K": 24.8}, "isochoric_specific_heat_at_298_K_J_per_g_K": 0.346, "mean_on_site_force_constant_N_per_m": {"Y": 141, "Ni": 112, "As": 183}, "rms_displacement_along_one_axis_at_298_K_Å": {"Y": 0.07, "Ni": 0.08, "As": 0.069}, "rms_displacement_along_one_axis_at_0_K_Å": {"Y": 0.037, "Ni": 0.043, "As": 0.037}, "rms_displacement_by_axis_at_298_K_Å": {"Y": {"c": 0.069, "perpendicular to c": 0.071}, "Ni": {"c": 0.077, "perpendicular to c": 0.081}, "As": {"c": 0.063, "perpendicular to c": 0.072}}}, "ground_state": {"method": "r²SCAN", "program": "dft", "energy_above_hull_meV_per_atom": 9, "magnetic_order": "none"}, "notes_on_the_results": {"notes": ["The zone's boundary is listed only where a wave doubles the cell. The softest mode there has 58% of its kinetic energy on Ni, 32% on As and 10% on Y, and moves the atoms mostly perpendicular to c. Ni moves furthest.", "The spectrum has no gap wider than 6 cm⁻¹."]}, "run_times": {"this_property": ["r²SCAN single point (14 atoms, 192 k-points): 22 s on 4 vCPUs (Intel Xeon).", "r²SCAN single point, 31 runs: from 17 s (14 atoms, 192 k-points) to 78 s (28 atoms, 96 k-points) on 16 vCPUs, summing to 21 min.", "phonopy, phonon spectrum and thermal properties from given force constants (14 atoms): 2 s on 4 vCPUs (AMD EPYC).", "phonopy, phonon density of states from given force constants (14 atoms): 2 s on 4 vCPUs (AMD EPYC).", "phonopy, phonon dispersion from given force constants (14 atoms): 2 s on 4 vCPUs (AMD EPYC).", "Together these used 5.6 vCPU-hours."]}}